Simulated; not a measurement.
{"formula": "CoIrCuGe", "space_group": "F-43m", "property": "magnetocrystalline anisotropy and orbital moments", "method": {"name": "r²SCAN with spin–orbit coupling, in the projected form, by second variation, summed by tetrahedra", "program": "dft", "known_error": "On 20 ferromagnetic metals in our tests, given their measured structures and orders, it had the measured easy direction for 16 and the anisotropy constant within a factor of two for 10, but another order can reverse its sign. r²SCAN has no unique form for spins that can tilt. On 60 random magnets with small cells, in the DFT code but with smearing, older PAW data and coarser k-meshes, the spin–orbit part in its multicollinear form, which we trust less, differed from the projected form's by a median of 21%, and had the other sign for 6. In the projected form, second variation came within 10% of self-consistent runs for 56 of the 58 of those that had both."}, "notes": ["In the calculated order, spins are opposed in half of the Co–Co pairs at 4.15 Å and in all at 5.87 Å. The real crystal's pattern can be another.", "With so heavy an element, second variation can be a third off a self-consistent result.", "The anisotropy is for 0 K, and includes the dipolar energy. We haven't tested the orbital moments against measurements.", "The remaining notes are on the crystal's structure and ground state.", "r²SCAN puts the magnetic metals Cr, Fe and Co too low in energy beside many of their compounds, so one that has been made can seem unstable, most of all where that element is among its competing phases.", "r²SCAN can give a metal moments that are too large, or that the real one lacks, and can choose the wrong order."], "values": {"anisotropy_constant_MJ_per_m3": -4.85, "anisotropy_energy_meV_per_magnetic_atom": -1.5, "easy_plane_at_right_angles_to": "[1 −1 1]", "direction_is_clear_of_the_k_point_error": true, "orbital_moments_μB": {"spins along [1 −1 1]": {"Co": 0.029, "Ir": -0.027}, "spins along [110]": {"Co": 0.023, "Ir": 0.018}}}, "structure": {"cell": {"a": 5.871}, "sites": [["Co", "4a", 0, 0, 0], ["Ir", "4b", 0.5, 0.5, 0.5], ["Cu", "4c", 0.25, 0.25, 0.25], ["Ge", "4d", 0.75, 0.75, 0.75]], "relaxed_in": "r²SCAN", "starting_structure": "a calculated one from the Open Quantum Materials Database"}, "ground_state": {"method": "r²SCAN", "program": "dft", "energy_above_hull_meV_per_atom": 117, "magnetic_order": "antiferromagnetic"}, "notes_on_the_results": {"notes": ["Spin–orbit coupling is added to the collinear state by second variation. In r²SCAN the spin moments within atomic spheres are Co ±1.48, Cu ±0.04 μB.", "The spins lie in the plane at right angles to [1 −1 1]. Along [1 −1 1] they cost 1.53 meV per magnetic atom more, so K = −4.85 MJ/m³, to within about 0.21 from the k-points and how they are summed. The order has less symmetry than the crystal, and this is for the domain whose spins are reversed by the shortest step along [101] and kept by that along [011].", "In meV per magnetic atom, the energy along [110] less that along [1 −1 1] is made of −1.39 from spin–orbit coupling in second variation with smearing, −0.14 from removing the smearing and −0.01 from the dipolar fields between the atoms (without a sample's shape). Half the change in each element's spin–orbit energy is Co +0.12, Ir −1.46, Cu −0.02, Ge +0.04. That splits what two elements cause together equally between them, and would add up to the first part if second order were exact.", "Orbital moments are means over a site's atoms, projected on orthogonalised (Löwdin) atomic orbitals, in second variation, and positive where parallel to the atom's spin.", "The dipolar part is summed over the spin density of the run without spin–orbit coupling. It leaves out each atom's field on itself, taking an atom to be all the points that lie nearest to it.", "In its projected form, r²SCAN sees the spin density only along the direction that is being tested, so a tilt of the spins away from that direction has no exchange field.", "The finest k-mesh has 10,584 points. The directions' energies are summed on it by tetrahedra, which have no smearing but converge more slowly with the k-mesh. The density, the spin and orbital moments and the elements' shares have a Gaussian smearing of 0.1 eV. The PAW data and the cutoff, of 627 eV, are the defaults of the DFT code."]}, "run_times": {"this_property": ["r²SCAN single point (8 atoms, 392 k-points, spin-polarised): 39 s on 4 vCPUs (Intel Xeon).", "NumPy and SciPy, dipolar sum over the spin density: 5 s on 4 vCPUs (Intel Xeon).", "r²SCAN single point with force-theorem magnetic anisotropy, continued from the converged state, 3 runs (8 atoms, 392 k-points, spin-polarised): from 2.7 min to 22 min (10,584-point k-mesh for the non-self-consistent bands) on 4 vCPUs (Intel Xeon), summing to 35 min.", "Together these used 2.4 vCPU-hours."]}}